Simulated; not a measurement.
{"formula": "ScFeCo4", "space_group": "F-43m", "property": "optical response and colour of a metal", "method": {"name": "r²SCAN", "program": "dft", "known_error": "In our tests on 21 metals, its reflectance near 633 nm missed the measured one by 4 percentage points in the median, but by 19 to 28 in copper, TiN and AuAl₂, and in an earlier test by 38 in VN."}, "notes": ["The spectrum is that of independent particles, without local fields or spin–orbit coupling. The free electrons' damping isn't calculated, but taken as 0.1 eV. The transitions between bands are smeared by 0.1 eV, and their lifetimes, which would smooth peaks and dips, are left out.", "A reflectance is a flat surface's at normal incidence, and the colour is that of its mirror reflection in daylight. They and ε are means over polarisations. The film is free-standing and has that mean ε, and the sunlight is AM1.5G. The sphere is far smaller than the wavelength, and a value for a range is a mean over photon energy. The dip is the lowest clear local minimum from 390 to 750 nm, and its place is only rough.", "These are the figures of the magnetic order that is given, and can change much with that order. The plasma energy and colour can be far off if the moments are false.", "The lowest plasmon is taken as the first energy at which ε₁ rises through zero with an ε₂ under 2, or under 5 if that zero is sharp. The strongest peak of energy loss can lie far higher. Over 8 eV ε₁ often grazes zero, so the plasmon can be many eV wide, and another zero could have counted. Its energy hasn't been tested against measurement.", "The remaining notes are on the crystal's structure and ground state.", "r²SCAN puts the magnetic metals Cr, Fe and Co too low in energy beside many of their compounds, so one that has been made can seem unstable, most of all where that element is among its competing phases.", "r²SCAN can give a metal moments that are too large, or that the real one lacks, and can choose the wrong order."], "structure": {"cell": {"a": 6.719}, "sites": [["Sc", "4a", 0, 0, 0], ["Fe", "4c", 0.25, 0.25, 0.25], ["Co", "16e", 0.6246, 0.6246, 0.6246]], "relaxed_in": "r²SCAN", "starting_structure": "a calculated one from the Alexandria database"}, "values": {"unscreened_plasma_energy_of_free_electrons_eV": 4.16, "lowest_plasmon_eV": 9.7, "interband_onset_eV": null, "reflectance_percent": {"450 nm": 60, "550 nm": 57, "633 nm": 64, "650 nm": 65}, "permittivity_at_633_nm": {"ε1": -8.7, "ε2": 22}, "dip_in_reflectance": {"wavelength_nm": 560, "reflectance_percent": 56}, "interband_ε2": {"0.5 eV": 59, "0.75 eV": 58, "1 eV": 61, "1.25 eV": 40, "1.5 eV": 40, "2 eV": 21, "3 eV": 15, "5 eV": 7.2}, "plasmonic_quality_−ε1/ε2_at_633_nm": 0.39, "colour_CIELAB": {"L*": 81, "a*": 3, "b*": -1, "C*": 3}, "sunlight_absorbed_by_an_opaque_piece_percent": 35, "daylight_through_a_10_nm_film_percent": 20, "absorption_of_a_small_sphere_in_water_um2_per_um3": {"400 to 700 nm": 13, "700 to 1350 nm": 3.5}, "mean_interband_ε2_from_800_to_2500_nm": 51}, "ground_state": {"method": "r²SCAN", "program": "dft", "energy_above_hull_meV_per_atom": 69, "magnetic_order": "ferromagnetic"}, "notes_on_the_results": {"notes": ["The mean ε₁ first rises through zero at 0.65 eV, but with an ε₂ of 61 that is too damped to count as a plasmon. The lowest zero that is sharp, or has little loss, is the plasmon at 9.70 eV.", "The mean ε₂ of the transitions between bands is already over 1 at 0.3 eV, the lowest energy that is looked at, so no onset is given. A clear window, in which it stays under 1 just above the plasmon, is looked for only where the plasmon lies under 5 eV.", "The absorption of a small sphere of it in water has no strong, clear peak between 0.5 and 5 eV, but rises to 72 μm² per μm³ by 5 eV. The sphere's plasmon needs ε₁ near −3.5 and a small ε₂."]}, "run_times": {"this_property": ["r²SCAN single point with independent-particle optics (6 atoms, 11×11×11 k-mesh, 108 bands, k·p interpolation between the k-points, spin-polarised): 91 s on 4 vCPUs (AMD EPYC)."]}}